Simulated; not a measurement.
{"formula": "Ti2N", "space_group": "P4_2/mnm", "property": "core-level shift in X-ray photoemission", "of": {"line": "Ti 2p", "reference": "titanium, in space group 194"}, "method": {"name": "r²SCAN without spin–orbit coupling, with a core electron lifted to the Fermi level on one atom in a supercell of 48 atoms, and the valence electrons relaxed (ΔSCF). Our own script subtracts the reference crystal's result", "program": "VASP 6.6.1", "known_error": "In our tests on 43 lines of metals it missed the measured shifts by 0.3 eV on average, and Pd's and Pt's in intermetallics were about 0.6 too high."}, "notes": ["A positive shift is a higher binding energy than the reference's. The initial-state part is from the level's depth in the ground state, and the screening part is positive where the hole is screened less well than in the reference. Satellites, vibrations and surfaces are left out.", "The level's depth is from the crystal's own cell, and the screening part from two runs of the supercell with the same settings, with the hole and without. There the hole's atom is a species of its own, and the others may have softer PAW files.", "The reference was calculated at its measured structure."], "structure": {"cell": {"a": 4.935, "c": 3.022}, "sites": [["Ti", "4f", 0.2968, 0.2968, 0], ["N", "2a", 0, 0, 0]], "relaxed_in": "r²SCAN", "starting_structure": "a measured one from the Crystallography Open Database"}, "values": {"binding_energy_from_the_fermi_level_eV": 453.94, "binding_energy_shift_eV": 0.14, "initial_state_part_eV": 0.0, "screening_part_eV": 0.13, "counted_from": "the Fermi level", "reference_counted_from": "the Fermi level"}, "ground_state": {"method": "r²SCAN", "program": "our DFT code", "energy_above_hull_meV_per_atom": 0, "magnetic_order": "none"}, "run_times": {"this_property": ["VASP, r²SCAN ground state with its core levels, 2 runs: 37 s (2 atoms, 6,776 k-points) and 54 s (6 atoms, 1,100 k-points) on 16 vCPUs (AMD EPYC).", "VASP, r²SCAN ΔSCF core-level binding energy from a ground state and a core-hole run, 2 runs: 8.3 min (36 atoms, 4×4×4 k-mesh) and 8.9 min (48 atoms, 75 k-points) on 16 vCPUs (AMD EPYC).", "Together these used 5.0 vCPU-hours.", "Its runs, timed or not, include those on its reference."]}}